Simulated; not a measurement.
{"formula": "In2NpCl3F3", "space_group": "Amm2", "property": "relaxed structure and formation energy", "method": {"name": "r²SCAN", "program": "dft", "known_error": "On layered and molecular crystals in our tests, it missed measured formation enthalpies by 0.09 eV per atom on average, and without dispersion forces made volumes 4% too large."}, "notes": ["A learned potential took the relaxation's first steps, and DFT finished it. No distortion of lower symmetry was looked for, except any that an order of spins or orbitals brings, so the crystal may be unstable against one.", "The hull is built from a list of measured and predicted phases of these elements, in the same method. Most of those were relaxed by a learned potential and then loosely by DFT, which in a few left the potential's cell as it was.", "In our tests the cohesive energies of Th to Cm missed by up to 1 eV per atom.", "A label such as Cl1 counts that element's sites, in the structure's order.", "Our list of phases has no other structure of this formula, so none was compared.", "A partly filled 5f shell has several states in r²SCAN, and a calculation can end in one that is up to 0.1 eV per atom above the lowest, with another gap and another ranking of the magnetic orders. An order of the 5f electrons can distort a crystal far more here than it really does: in our tests it strained a cubic one by 3.5%.", "The moments on neptunium are the spins alone, without the orbital moment, which opposes the spin and is usually as large or larger. The real moments on neptunium, and their order, may be quite different, or they may vanish.", "Neptunium has no stable isotope, so this crystal is radioactive.", "r²SCAN can choose the wrong magnetic order, or give one to a crystal that really has none."], "caution": "Some of these results are doubtful; see the notes after them.", "values": {"formation_energy_eV_per_atom": -2.341, "energy_above_hull_meV_per_atom": 179, "cohesive_energy_eV_per_atom": 4.08, "band_gap_eV": 0.17, "gap_is_direct": true, "least_direct_gap_eV": 0.17, "density_g_per_cm3": 5.23, "volume_Å3_per_atom": 22.21, "magnetic_order": "ferromagnetic", "kind_of_order_is_decided_in_this_method": false, "net_moment_μB_per_formula_unit": 3.0, "dimensions_of_bonding": 2, "is_polar": true, "nearest_neighbours_Å": {"Np–F": 2.32, "Np–Cl": 2.76, "In–F": 2.91}, "neighbours": {"In": "2 F at 2.91 and 3.29 Å, 4 Cl (2 at 3.02 and 2 at 3.05 Å) and 2 In at 3.65 Å [2 more Cl at 3.54 Å]", "Np": "6 F (2 at 2.32 and 4 at 2.35 Å) and 3 Cl (2 at 2.76 and 1 at 2.93 Å)", "Cl1": "1 Np at 2.93 Å and 4 In at 3.05 Å", "Cl2": "1 Np at 2.76 Å and 2 In at 3.02 Å", "F1": "2 Np at 2.32 Å (104° apart) and 2 In at 3.29 Å", "F2": "2 Np at 2.35 Å (102° apart) and 1 In at 2.91 Å"}, "shortest_distances_of_other_pairs_Å": {"Np–Np": 3.65}, "lowest_mixture_of_other_formulas": [{"formula": "In2Cl3", "space_group": "P2_12_12_1", "share_of_atoms": 0.556, "formation_energy_eV_per_atom": -1.161, "structure_is_by_analogy": true}, {"formula": "NpF3", "space_group": "P6_3cm", "share_of_atoms": 0.444, "formation_energy_eV_per_atom": -4.219, "structure_is_by_analogy": true}], "energy_above_that_mixture_meV_per_atom": 179}, "structure": {"cell": {"a": 3.653, "b": 15.259, "c": 7.171}, "sites": [["In", "4d", 0, 0.1565, 0], ["Np", "2b", 0.5, 0, 0.4848], ["Cl", "2b", 0.5, 0, 0.0759], ["Cl", "4e", 0.5, 0.1601, 0.6645], ["F", "2a", 0, 0, 0.6837], ["F", "4d", 0, 0.0809, 0.3726]], "relaxed_in": "r²SCAN", "before_relaxation": {"source": "a calculated one from the Alexandria database", "space_group": "P-62m", "cell": {"a": 7.848, "c": 3.708}, "sites": [["In", "2c", "1/3", "2/3", 0], ["Np", "1b", 0, 0, 0.5], ["Cl", "3g", 0.3656, 0, 0.5], ["F", "3f", 0.8117, 0, 0]]}}, "notes_on_the_results": {"notes": ["The crystal's relaxation began in space group P-62m with 9 atoms in the primitive cell, and didn't keep that symmetry.", "Through its 4 Cl and 2 F, In shares a face with 1 In, edges with 2 In and 4 Np, and corners with 2 In (In–Cl–In 159°). Through its 3 Cl and 6 F, Np shares faces with 2 Np, and edges with 8 In.", "The strongest bonds, judged by their lengths, form layers, and the shortest contact between those is In–Cl at 3.54 Å.", "The formation energy is relative to tetragonal In, α-Np, Cl₂ molecules and F₂ molecules.", "The magnetic order is undecided, since the lowest states are too close to rank with confidence.", "The starting structure's symmetry leaves electrons in a partly filled degenerate level, so strains that split it were tried too, and led to this state.", "Spin–orbit coupling, which the search of orders leaves out, splits an f shell's levels by itself, so the real crystal may gain nothing by distorting.", "The band gap is direct, at the zone-boundary point k = (0.5, 0, 0). Both edges of the gap belong to the majority spin. The conduction bands are as low at a point near k = (0.36, 0, 0.38), to within 0.01 eV. r²SCAN puts the filled 5f levels of neptunium too high and the empty ones too low, so the real gap may be much wider than r²SCAN's, as it was by 1.5 to 2 eV in our tests of three dioxides. Spin–orbit coupling, which is left out, splits the 5f bands of neptunium, and may change the band gap markedly. Here k is in the reciprocal axes of the conventional cell.", "Its bands and formation energy have no values with spin–orbit coupling, since the further runs for that didn't find the crystal's gap again, even without the coupling. In r²SCAN their gaps are 0.09 eV with it and none without it, on their own k-mesh."]}, "run_times": {"relaxation_and_ground_state": ["The learned potential PET-OMat, first guess at the structure, which DFT may not use (9 atoms): 11 s on 4 vCPUs (AMD EPYC).", "r²SCAN single point, 14 runs (spin-polarised): from 28 s (9 atoms, 112 k-points, light settings) to 1.9 min (18 atoms, 64 k-points, light settings) on 4 vCPUs (Intel Xeon), summing to 16 min.", "r²SCAN single point, 10 runs (spin-polarised): from 20 s (18 atoms, 64 k-points, light settings) to 17 min (36 atoms, 144 k-points) on 16 vCPUs, summing to 36 min.", "r²SCAN relaxation, 7 runs (spin-polarised): from 34 s (9 atoms, 120 k-points, 2 steps) to 20 min (36 atoms, 30 k-points, 8 steps) on 16 vCPUs (Intel Xeon), summing to 46 min.", "r²SCAN single point with band energies, 4 runs (9 atoms, 448 k-points, spin-polarised): from 55 s to 1.8 min (both of those: bands at 123 k-points) on 16 vCPUs (Intel Xeon), summing to 5.1 min.", "r²SCAN single point with band energies (9 atoms, 64 k-points, bands at 17 k-points, spin-polarised): 89 s on 4 vCPUs (Intel Xeon).", "r²SCAN+SOC single point with band energies, 2 runs (9 atoms, 64 k-points): 88 s (bands at 17 k-points) and 8.3 min (with a search for the band edges over many further k-points) on 16 vCPUs (Intel Xeon).", "Together these used 27 vCPU-hours."]}}